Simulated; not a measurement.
{"film": "amorphous In–Ga–Zn oxide (In:Ga:Zn = 5:1:6)", "defect": "one added H", "method": "Plane-wave PAW DFT in VASP 6.6.1, with the potentials In_d, Ga_d_GW, Zn, O and H, at 450 eV, in a periodic amorphous cell of about 72 metal atoms, made self-consistent at the one k-point (¼, ¼, ¼). Each run begins with a rough one in PBEsol, which in a charged cell gives a BRMIX warning, as it starts from neutral atoms. Every run is a single point at a structure that r²SCAN relaxed in our DFT code, in a cell that a learned potential had quenched. A defect's structure is a minimum from a search about one site. It needn't be the lowest there, nor its charge the stable one. The cell has one defect for about 100 O, and a uniform background cancels any charge. Its O are matched to the perfect film's by the least movement, which also names any vacant site, and a distance from the defect is from the nearest of that site and its H. r²SCAN and LAK are meta-GGAs, and HSE06 is a screened hybrid. A hyperfine coupling, as ESR or ENDOR sees it, is between the cell's one unpaired electron and a nucleus, with the atoms at rest, scalar relativity and no spin–orbit coupling. It has an isotropic (Fermi contact) part and a dipolar one, and its principal values include both. The core's polarisation is included for O, and left out for the metals. The nuclear g-factors are 5.586 for ¹H, −0.758 for ¹⁷O, 1.231 for ¹¹⁵In, 1.344 for ⁶⁹Ga and 0.350 for ⁶⁷Zn, from PySCF's table. An atom's spin is that within its own sphere, so the atoms' spins add up to less than one, and H's small sphere holds only about 37% of a neutral H atom's. The spread is the share of the atoms over which the spin lies, by the participation ratio of their spins' sizes. The pattern's standard deviation is that in field of all the ESR lines together, resolved splittings included, from the couplings of all the cell's In, Ga and H, taken as those isotopes, over all directions, at a g of 2 and in a much greater field. It isn't one line's width, and where one nucleus gives most of it, ESR may see separate lines. In, Ga and Zn count as bonded to O within 2.65, 2.35 and 2.5 Å, and to H within 2.45, 2.2 and 2.25, and H to O within 1.3.", "film's_making": "The film is modelled by 7 cubic, periodic and stoichiometric cells of 162 atoms, with no surface and no hydrogen of their own. A learned potential cooled each from a melt, at 10 K/ps from 1,900 to 700 K, at no pressure. 1 more of this film's cells was dropped for beginning to crystallise. r²SCAN relaxed the cells to zero pressure, though a cube keeps a shear stress of about 1 GPa, and aged them: it put a vacancy (neutral, and +2) or a proton at each O, or a hydride beside each metal atom, relaxed, undid that and relaxed again, and kept any form that was over 0.04 eV lower with no O–O or metal–metal bond. A wider search can still find lower ones. A sputtered or ALD film isn't made so, and its structure may differ.", "known_errors": "Such a form is almost never the stable one, and many sites have none. Of about 2,100, 99% lay over the mean of the two neighbouring charges in HSE06, and a neutral H atom by 1.7 to 3.2 eV. In eight small radicals in r²SCAN, each element's largest principal values were on average within 3% of those of PySCF with all electrons. In another, whose spin lies in a p orbital of O, r²SCAN's isotropic part there was 50% too large, and HSE06's 4%. At a Zn with spin in its d shell, the core's term that is left out can exceed the isotropic coupling. In six defects' cells in r²SCAN, four k-points moved the largest isotropic coupling by at most 3%, though in three the gap closed, so a larger cell, which wasn't tried, might not hold the electron so. LAK's and HSE06's values are at r²SCAN's structure, and would differ at their own. No second code has repeated a film.", "lab_check": "Against the largest principal values at ten nuclei, of interstitial Zn in ZnSe, H in CaF₂, muonium in MgO and the radicals ZnH, GaO and InO, HSE06's median miss was 5%, with eight within 30%, which passes our bars of 15% and three quarters. r²SCAN's was 5%, and LAK's 6%. But the only Ga and In among them, in GaO and InO, were 46 and 68% too small in HSE06, 30 and 44% in r²SCAN, and 10 and 12% in LAK. We found no measured coupling of a vacancy, or in a film.", "series": "Hyperfine couplings: added H atoms in amorphous In–Ga–Zn oxide (In:Ga:Zn = 5:1:6)", "cell": {"name": "cell 3, site 73", "atoms_with_no_defect": "In30 Ga6 Zn36 O90", "side_Å": 12.78, "film's_density_g/cm³": 6.14}, "charge": "0", "hydrogen_is": "H on metal", "about_this_form": ["This form is a minimum in r²SCAN, but not in HSE06. Relaxing it in HSE06 in our DFT code led to another structure, with a move of 2.9 Å and a formation energy about 2.9 eV lower, whose highest electron lies in the conduction band. All values here, HSE06's included, are at r²SCAN's structure."], "electrons": "one fewer than O²⁻, OH⁻, H⁻ and H₂ need, as with a neutral H atom or a hole on O", "spin's_spread": {"r²SCAN": 0.112, "LAK": 0.118, "HSE06": 0.056}, "atom_with_the_most_spin_in_its_sphere": {"r²SCAN": "H 162", "LAK": "H 162", "HSE06": "H 162"}, "nuclei,_which_are_any_H_and_the_atoms_with_the_most_spin_or_contact_density": [{"nucleus": "¹H of atom 162", "neighbours_(and_how_many_O_each_metal_has)": "Zn at 1.72 Å (3 O), Zn at 1.79 Å (3 O); nearest O at 2.58 and 2.65 Å", "spin_in_s,_p_and_d": {"r²SCAN": "0.121 0.000 0.000", "LAK": "0.115 0.000 0.000", "HSE06": "0.187 0.000 0.000"}, "isotropic_coupling_MHz": {"r²SCAN": 467, "LAK": 440, "HSE06": 707}, "principal_values_MHz": {"r²SCAN": [466, 467, 468], "LAK": [439, 441, 441], "HSE06": [705, 707, 709]}}, {"nucleus": "¹⁷O of atom 160", "neighbours_(and_how_many_O_each_metal_has)": "Zn at 1.91 Å (4 O), Zn at 1.92 Å (3 O), In at 2.07 Å (5 O)", "from_the_defect_Å": 2.58, "in_the_perfect_film": "Zn at 1.91 Å (4 O), Zn at 1.91 Å (4 O), In at 2.04 Å (5 O)", "moved_from_there_Å": 0.18, "spin_in_s,_p_and_d": {"r²SCAN": "0.002 0.090 0.000", "LAK": "0.002 0.091 0.000", "HSE06": "0.003 0.124 0.000"}, "isotropic_coupling_MHz": {"r²SCAN": -15.9, "HSE06": -15.4}, "principal_values_MHz": {"r²SCAN": [1.1, 1.2, -49.9], "LAK": [-3.4, -3.5, -51.8], "HSE06": [8.1, 8.2, -62.6]}}, {"nucleus": "¹⁷O of atom 109", "neighbours_(and_how_many_O_each_metal_has)": "Zn at 1.90 Å (3 O), In at 2.18 Å (5 O), In at 2.20 Å (5 O), In at 2.39 Å (6 O)", "in_the_perfect_film": "Zn at 1.94 Å (4 O), In at 2.18 Å (4 O), In at 2.22 Å (5 O), In at 2.25 Å (5 O)", "moved_from_there_Å": 0.23, "spin_in_s,_p_and_d": {"r²SCAN": "0.001 0.071 0.000", "LAK": "0.001 0.070 0.000", "HSE06": "0.002 0.100 0.000"}, "isotropic_coupling_MHz": {"r²SCAN": -7.6, "HSE06": -5.0}, "principal_values_MHz": {"r²SCAN": [5.8, 5.9, -34.7], "LAK": [1.5, 1.6, -35.6], "HSE06": [14.1, 14.2, -43.2]}}, {"nucleus": "⁶⁷Zn of atom 67", "neighbours": "O at 1.90, 1.93 and 1.99 Å; H at 1.72 Å; nearest metal Zn at 3.17 Å", "from_the_defect_Å": 1.72, "in_the_perfect_film": "O at 1.94, 1.94, 2.04 and 2.14 Å; nearest metal Zn at 2.93 Å", "moved_from_there_Å": 0.2, "spin_in_s,_p_and_d": {"r²SCAN": "-0.007 0.016 0.047", "LAK": "-0.007 0.014 0.048", "HSE06": "-0.011 0.024 0.055"}, "isotropic_coupling_MHz": {"r²SCAN": -33.6, "LAK": -31.8, "HSE06": -52.4}, "principal_values_MHz": {"r²SCAN": [-19.2, -35.0, -46.6], "LAK": [-17.6, -33.0, -44.8], "HSE06": [-33.4, -54.9, -68.8]}}, {"nucleus": "⁶⁷Zn of atom 57", "neighbours": "O at 1.92, 1.94 and 1.99 Å; H at 1.79 Å; nearest metal Ga at 3.06 Å", "from_the_defect_Å": 1.79, "in_the_perfect_film": "O at 1.91, 1.94, 1.96 and 2.10 Å; nearest metal Ga at 2.81 Å", "moved_from_there_Å": 0.21, "spin_in_s,_p_and_d": {"r²SCAN": "-0.009 0.008 0.050", "LAK": "-0.009 0.007 0.052", "HSE06": "-0.014 0.012 0.056"}, "isotropic_coupling_MHz": {"r²SCAN": -39.8, "LAK": -36.9, "HSE06": -63.9}, "principal_values_MHz": {"r²SCAN": [-30.4, -36.5, -52.6], "LAK": [-27.8, -33.0, -49.8], "HSE06": [-50.7, -62.0, -79.0]}}, {"nucleus": "¹¹⁵In of atom 9", "neighbours": "O at 2.07, 2.07, 2.13, 2.20 and 2.31 Å; nearest metal Ga at 3.21 Å", "from_the_defect_Å": 3.05, "in_the_perfect_film": "O at 2.04, 2.10, 2.14, 2.22 and 2.24 Å; nearest metal Zn at 3.20 Å", "moved_from_there_Å": 0.19, "spin_in_s,_p_and_d": {"r²SCAN": "-0.002 -0.002 0.000", "LAK": "-0.002 -0.002 0.000", "HSE06": "-0.002 -0.003 0.000"}, "isotropic_coupling_MHz": {"r²SCAN": -44.1, "LAK": -51.5, "HSE06": -52.3}, "principal_values_MHz": {"r²SCAN": [-42.7, -44.0, -45.5], "LAK": [-49.7, -51.5, -53.3], "HSE06": [-50.7, -52.4, -53.8]}}, {"nucleus": "¹¹⁵In of atom 18", "neighbours": "O at 2.10, 2.12, 2.20, 2.35, 2.37 and 2.39 Å; nearest metal Zn at 3.06 Å", "from_the_defect_Å": 5.04, "in_the_perfect_film": "O at 2.09, 2.11, 2.11, 2.25 and 2.36 Å; nearest metal Zn at 3.15 Å", "moved_from_there_Å": 0.33, "spin_in_s,_p_and_d": {"r²SCAN": "-0.002 -0.001 0.001", "LAK": "-0.002 -0.001 0.001", "HSE06": "-0.002 -0.001 0.001"}, "isotropic_coupling_MHz": {"r²SCAN": -53.2, "LAK": -46.6, "HSE06": -62.8}, "principal_values_MHz": {"r²SCAN": [-51.9, -53.6, -54.2], "LAK": [-45.1, -47.0, -47.7], "HSE06": [-61.4, -63.4, -63.7]}}], "ESR_pattern's_standard_deviation_mT": {"whole": {"r²SCAN": 13.0, "LAK": 12.4, "HSE06": 16.2}, "without_the_nucleus_that_adds_most": {"r²SCAN": 9.9, "LAK": 9.6, "HSE06": 10.2}}, "run_times": ["r²SCAN single point with spin, and hyperfine couplings, in VASP (163 atoms): 1,695 s on 16 vCPUs (Intel Xeon).", "LAK single point with spin, and hyperfine couplings, in VASP (163 atoms): 1,701 s on 16 vCPUs (Intel Xeon).", "HSE06 single point with spin, and hyperfine couplings, in VASP (163 atoms): 4,233 s on 32 vCPUs (AMD EPYC)."]}